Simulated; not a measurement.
{"formula": "RbNaPtH6", "space_group": "P312", "property": "band gap", "method": {"name": "HSE06, without phonons or spin–orbit coupling, but for the values that name the coupling", "program": "dft", "known_error": "In our tests on nine compounds of Pd, Pt or Ir without moments, none an oxide, fluoride or chloride, HSE06 missed the measured gap by 0.3 eV on average, either way."}, "notes": ["HSE06's band edges were sought on its k-mesh, at points where the ground state's bands lie at or near their edges, and where its own levels pointed to a narrower gap. So a place that symmetry doesn't fix is usually taken from those bands, and is only rough.", "The change that spin–orbit coupling makes to the gap is from HSE06 made self-consistent with it.", "Coordinates of k are in the reciprocal axes of the conventional cell."], "structure": {"cell": {"a": 5.372, "c": 5.612}, "sites": [["Rb", "1a", 0, 0, 0], ["Na", "1d", "1/3", "2/3", 0.5], ["Pt", "1f", "2/3", "1/3", 0.5], ["H", "6l", 0.4226, 0.0898, 0.6737]], "relaxed_in": "r²SCAN", "starting_structure": "a calculated one from the Alexandria database"}, "values": {"band_gap_eV": 5.03, "gap_type": "indirect", "valence_top_at": "near k = (0, 0, 0.33)", "conduction_bottom_at": "L", "least_direct_gap_eV": 5.42, "least_direct_gap_at": "L", "band_gap_with_spin_orbit_eV": 4.82, "least_direct_gap_with_spin_orbit_eV": 5.36}, "ground_state": {"method": "r²SCAN", "program": "dft", "energy_above_hull_meV_per_atom": 69, "band_gap_eV": 4.4, "band_gap_with_spin_orbit_eV": 4.2, "magnetic_order": "none"}, "run_times": {"this_property": ["HSE06 single point with band energies, 2 runs (9 atoms, bands at 1 k-point): 4 s (3×3×3 k-mesh) and 8 s (4×4×4 k-mesh) on 16 vCPUs.", "HSE06+SOC single point with band energies (9 atoms, 3×3×3 k-mesh, bands at 1 k-point): 36 s on 16 vCPUs (Intel Xeon).", "Together these used 13 vCPU-minutes."]}}